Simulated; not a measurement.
{"what": "The passage of one H atom through graphene with a divacancy whose 4 rim atoms are replaced by N.", "series": ["Non-metal atoms through graphene with a divacancy whose 4 rim atoms are replaced by N (the atom changes)", "H atoms through openings in graphene (the opening changes)"], "method": "Plane-wave PAW DFT in VASP 6.6.1, with Gaussian smearing of 0.05 eV, and a correction of the energy for the cell's dipole. Structures, and every value that names no other method, are from r²SCAN+rVV10 on a shifted 2×2 k-mesh, at its own lattice constant. Structures, paths and vibrations are on quicker settings (450 eV, coarser grids and softer datasets), and the values under energies are single points at 500 eV. At each minimum and top the next lower total moment was tried too. So was the next higher, if the free guest and the empty sheet have that much, if moments were opposed, or if the gap for turning a spin was under 1.2 eV. Where a low-lying state had two or more unpaired electrons on separate atoms, one start with those opposed was tried as well. The values of HSE06+D3(BJ), rev-vdW-DF2, RPBE+D3(0) are single points at those structures, from r²SCAN+rVV10's lowest spin state and any of another total within 0.4 eV, and not their own minima or saddles. D3 is added by the library dftd3, with no three-body term. Each value under energies includes the change that r²SCAN+rVV10 gave on a shifted 4×4 k-mesh. The periodic cell is neutral, with one guest, and the sheet free-standing, with no substrate or field. Spin is collinear, with no spin–orbit coupling. Energies are static, with no zero-point or thermal terms, except where they say so.", "search": "The learned potential PET-MAD-S 1.6 proposed the structures: it dropped the atom on up to ten spots of each face (or of one, where they're alike) and put it at 16 random places in the sheet, all within 2.5 Å of the defect's middle, and relaxed 1 way through, of which 1 had its minima relaxed in DFT. The minima and tops given here were then relaxed in r²SCAN+rVV10, with every atom free and the cell fixed, by our own optimiser. A hop's images were roughly relaxed across it, each with a spring to its proposed place, and its saddle was then converged with no spring. A saddle's order was tested only in the guest's own vibrations. The atom was also dropped into the widest channel in r²SCAN+rVV10 itself, and straight over the potential's best landing if that lay within the sheet and no other drop had reached it. The path is the lowest over all those hops, which may be joined through copies by symmetry. Hops that looked far lower than the highest weren't climbed. No path was tried on which the atom stays behind in place of one of the sheet's, or carries one away, so a lower route may exist.", "lab_check": "This kind missed its only measured barrier: r²SCAN+rVV10 gives 4.2 eV for H through flat graphene, four times the 1.0 eV that one lab infers for it (Sun et al., arXiv:1912.09220), perhaps of another process. H's binding to graphene is within 3% of a value inferred from its lifetime on graphite, and Si's bond in graphene's vacancy within 4% of its imaged length. Six of seven observed sites or moments are right. The exception is H on h-BN, which is seen on B in a thin film, and here rests unbonded. Nothing is checked for the chalcogenides, or for a barrier at a defect.", "known_errors": "The search can miss a lower path or minimum. Two random cases that were searched again, harder and from another seed, gave the same within 1 meV, which is too few to say how often. The cell's size is still untested for atoms. The other functionals are at the main one's lattice constant, so part of their spread is strain. In graphene and h-BN, RPBE gains about 0.8 eV for each Å by which the sheet's bonds lengthen in all, which can be most of a low barrier, and rev-vdW-DF2 a third of that. ", "definitions": "A minimum counts if the guest has pulled none of the sheet's atoms from its place and lies within 3.3 Å of the defect's axis, or else only where no other was found. A landing is the lowest such one that an atom dropped from that side relaxed into, which can lie within the sheet, or any lower one on the paths at over 0.5 Å from the middle on that side, if the way from there has the same top. A barrier is the path's top over that landing, so it leaves out the energy to get away again afterwards. The binding energy is the free atom's and the empty sheet's, less that of the deepest minimum that counts, which needn't lie on the path. A height is over the sheet's middle plane, as that lies about the atom. ", "empty_sheet": {"cell": "C66N4", "lattice_constant_A": 2.456, "faces_are_alike": true, "widest_straight_channel_radius_to_the_nuclei_A": 1.91, "buckling_A": 0.31, "cell_moment_muB": 0, "about": "It was relaxed from the lowest form that an earlier search, in our DFT code, had found from starts near the plain cut. One whose atoms have hopped to other sites could be lower.", "largest_move_as_the_opening_relaxed_A": 0.17}, "free_atom_moment_muB": {"r²SCAN+rVV10": 1.0, "HSE06+D3(BJ)": 1.0, "rev-vdW-DF2": 1.0, "RPBE+D3(0)": 1.0}, "outcome": "From above the atom relaxes as far as it does from below, so no barrier was found on the way in. What holds it back is the depth of its minimum. In r²SCAN+rVV10 the opening holds the atom 3.1 eV more tightly than the perfect sheet's face does, so getting away costs more than passing.", "energies": {"barrier_from_above_eV": {"r²SCAN+rVV10": 0.0}, "binding_energy_eV": {"r²SCAN+rVV10": 3.96, "HSE06+D3(BJ)": 3.92, "rev-vdW-DF2": 3.97, "RPBE+D3(0)": 3.74}, "deepest_minimum_over_half_a_molecule_of_H₂_eV": {"r²SCAN+rVV10": -1.63, "HSE06+D3(BJ)": -1.66, "rev-vdW-DF2": -1.55, "RPBE+D3(0)": -1.45}, "deepest_minimum_over_an_adatom_on_the_perfect_sheet_eV": {"r²SCAN+rVV10": -3.11, "HSE06+D3(BJ)": -3.14, "rev-vdW-DF2": -3.03, "RPBE+D3(0)": -2.91}}, "landing_from_above": {"height_A": 0.0, "nearest_neighbours_A": {"N": [1.05]}, "moment_in_the_guest's_paw_sphere_muB": 0.0, "guest_bader_charge_e": 0.59, "largest_move_of_a_sheet_atom_A": 0.16, "cell_moment_muB": {"rev-vdW-DF2": 0.84, "RPBE+D3(0)": 0.92}}, "held_in_the_widest_channel": {"about": "In r²SCAN+rVV10 on the quicker settings, with the atom held at the height at which that is narrowest, and all else roughly relaxed on a spring. It needn't be a minimum or a saddle.", "over_the_free_atom_eV": -2.48}, "structures": {"about": "Cartesian positions in Å, from r²SCAN+rVV10, of the guest and then of 24 of the sheet's atoms about its way.", "cell": [[14.737, 0.0, 0.0], [-7.368, 12.762, 0.0], [0.0, 0.0, 14.0]], "empty": ["C -1.75 2.47 -0.07", "N -0.57 1.83 -0.16", "C -1.82 3.90 -0.04", "N 0.57 -1.83 0.15", "C 1.75 -2.47 0.07", "N 1.87 0.42 -0.16", "C 3.02 -0.28 -0.07", "C 0.58 2.49 -0.13", "C 1.87 1.75 -0.13", "C -0.60 4.62 -0.05", "C 0.62 3.92 -0.06", "C 2.99 -1.72 0.00", "C 4.29 0.38 -0.04", "C 3.08 2.50 -0.06", "C -4.29 -0.38 0.04", "C -4.31 -1.79 0.05", "C -3.08 -2.50 0.06", "C -3.02 0.28 0.07", "N -1.87 -0.42 0.15", "C -4.23 2.44 0.00", "C -2.99 1.73 0.00", "C -0.62 -3.92 0.06", "C -1.87 -1.75 0.13", "C -0.58 -2.49 0.13"], "landing_from_above": ["H -0.61 0.80 0.00", "C -1.79 2.47 0.00", "N -0.57 1.84 0.00", "C -1.82 3.89 0.00", "N 0.56 -1.83 0.01", "C 1.75 -2.47 0.00", "N 1.86 0.43 0.00", "C 3.01 -0.28 0.00", "C 0.63 2.50 0.00", "C 1.88 1.76 0.00", "C -0.60 4.62 0.00", "C 0.63 3.90 0.00", "C 2.99 -1.73 0.00", "C 4.29 0.38 0.00", "C 3.09 2.50 0.00", "C -4.29 -0.38 0.00", "C -4.30 -1.79 0.00", "C -3.07 -2.49 0.00", "C -3.02 0.28 0.00", "N -1.86 -0.41 0.00", "C -4.24 2.45 0.00", "C -3.00 1.73 0.00", "C -0.62 -3.91 0.00", "C -1.86 -1.75 0.00", "C -0.58 -2.49 0.00"]}, "run_times": ["r²SCAN+rVV10 relaxations of the perfect sheet's unit in VASP, at eight lattice constants (2 atoms): 292 s on 8 vCPUs (AMD EPYC).", "r²SCAN+rVV10 relaxation in VASP, with any trials of other spin states, 6 runs (70 to 71 atoms): 997 to 6,484 s each on 16 vCPUs (AMD EPYC).", "a search for resting places and paths, by the learned potential PET-MAD-S 1.6 (71 atoms): 100 s on 8 vCPUs (AMD EPYC).", "r²SCAN+rVV10 relaxation of one image across its path, in VASP (71 atoms): 4,010 s on 16 vCPUs (AMD EPYC).", "single points in VASP, with any trials of other spin states, by r²SCAN+rVV10, rev-vdW-DF2, RPBE+D3(0), 2 runs (70 to 71 atoms): 3,658 to 6,834 s each on 16 vCPUs (AMD EPYC, Intel Xeon).", "single points in VASP, with any trials of other spin states, by r²SCAN+rVV10, HSE06+D3(BJ), 2 runs (70 to 71 atoms): 1,982 to 4,223 s each on 32 vCPUs (AMD EPYC).", "single points in VASP, with any trials of other spin states, by r²SCAN+rVV10, rev-vdW-DF2, RPBE+D3(0), 2 runs (1 to 2 atoms): 145 to 283 s each on 8 vCPUs (AMD EPYC, Intel Xeon).", "single points in VASP, with any trials of other spin states, by r²SCAN+rVV10, HSE06+D3(BJ), 2 runs (1 to 2 atoms): 103 to 165 s each on 8 vCPUs (AMD EPYC, Intel Xeon).", "single points in VASP, with any trials of other spin states, by r²SCAN+rVV10 (1 atoms): 94 s on 8 vCPUs (AMD EPYC).", "r²SCAN+rVV10 relaxation in VASP, with any trials of other spin states (2 atoms): 126 s on 8 vCPUs (AMD EPYC)."]}